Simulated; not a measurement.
{"formula": "La2CoNi3As4", "space_group": "P-4m2", "property": "magnetocrystalline anisotropy and orbital moments", "method": {"name": "r²SCAN with spin–orbit coupling, in the projected form, by second variation, summed by tetrahedra", "program": "dft", "known_error": "On 20 ferromagnetic metals in our tests, given their measured structures and orders, it had the measured easy direction for 16 and the anisotropy constant within a factor of two for 10, but another order can reverse its sign. r²SCAN has no unique form for spins that can tilt. On 60 random magnets with small cells, in the DFT code but with smearing, older PAW data and coarser k-meshes, the spin–orbit part in its multicollinear form, which we trust less, differed from the projected form's by a median of 21%, and had the other sign for 6. In the projected form, second variation came within 10% of self-consistent runs for 56 of the 58 of those that had both."}, "notes": ["These values belong to the calculated collinear order, which may well not be the real one, and another order would have others.", "The anisotropy is for 0 K, and includes the dipolar energy. We haven't tested the orbital moments against measurements.", "An element's sites are numbered as they come in the structure.", "The remaining notes are on the crystal's structure and ground state.", "r²SCAN can give a metal moments that are too large, or that the real one lacks, and can choose the wrong order."], "caution": "The crystal's structure or ground state is in some doubt; see the notes after the results.", "values": {"anisotropy_constant_MJ_per_m3": 0.06, "anisotropy_energy_meV_per_magnetic_atom": 0.064, "easy_axis": "c", "direction_is_clear_of_the_k_point_error": true, "spin_magnetisation_T": 0.11, "orbital_moments_μB": {"spins along c": {"La": -0.005, "Co": 0.072, "Ni1": 0.029, "Ni2": 0.004}, "spins along a": {"La": -0.006, "Co": 0.065, "Ni1": 0.011, "Ni2": 0.005}}}, "structure": {"cell": {"a": 4.233, "c": 9.536}, "sites": [["La", "2g", 0, 0.5, 0.2481], ["Co", "1a", 0, 0, 0], ["Ni", "1b", 0.5, 0.5, 0], ["Ni", "2g", 0, 0.5, 0.6141], ["As", "1c", 0.5, 0.5, 0.5], ["As", "1d", 0, 0, 0.5], ["As", "2g", 0, 0.5, 0.8691]], "relaxed_in": "r²SCAN", "starting_structure": "a calculated one from the Alexandria database"}, "ground_state": {"method": "r²SCAN", "program": "dft", "energy_above_hull_meV_per_atom": null, "magnetic_order": "ferromagnetic", "kind_of_order_is_decided_in_this_method": false}, "notes_on_the_results": {"notes": ["Spin–orbit coupling is added to the collinear state by second variation. In r²SCAN the spin moments within atomic spheres are La −0.04, Co 1.51, Ni1 0.33, Ni2 −0.05 μB. The magnetic atoms are taken to be those of Co.", "The easy axis is c. Spins at right angles to it, along a, cost 0.064 meV per magnetic atom more, so K = 0.060 MJ/m³, to within about 0.010 from the k-points and how they are summed.", "In meV per magnetic atom, the energy along a less that along c is made of +0.071 from spin–orbit coupling in second variation with smearing, +0.006 from removing the smearing and −0.014 from the dipolar fields between the atoms (without a sample's shape). Half the change in each element's spin–orbit energy is La −0.007, Co +0.022, Ni +0.031, As +0.024. That splits what two elements cause together equally between them, and would add up to the first part if second order were exact.", "Orbital moments are means over a site's atoms, projected on orthogonalised (Löwdin) atomic orbitals, in second variation, and positive where parallel to the atom's spin.", "The anisotropy field 2|K|/M would be 1.40 T and the hardness 2.55, but no field, magnetic hardness or energy product is given as a value where μ₀M is under 0.2 T.", "The dipolar part is summed over the spin density of the run without spin–orbit coupling. It leaves out each atom's field on itself, taking an atom to be all the points that lie nearest to it. With touching spheres as the atoms, it would be −0.016 meV per magnetic atom, in place of −0.014.", "In its projected form, r²SCAN sees the spin density only along the direction that is being tested, so a tilt of the spins away from that direction has no exchange field.", "The finest k-mesh has 2,592 points. The directions' energies are summed on it by tetrahedra, which have no smearing but converge more slowly with the k-mesh. The density, the spin and orbital moments and the elements' shares have a Gaussian smearing of 0.1 eV. The PAW data and the cutoff, of 561 eV, are the defaults of the DFT code.", "The remaining notes are on the crystal's structure and ground state.", "The magnetic order is undecided, since the lowest states are too close to rank with confidence.", "The energy above the hull isn't given."]}, "run_times": {"this_property": ["r²SCAN single point (10 atoms, 324 k-points, spin-polarised): 50 s on 4 vCPUs (Intel Xeon).", "NumPy and SciPy, dipolar sum over the spin density: 6 s on 4 vCPUs (Intel Xeon).", "r²SCAN single point with force-theorem magnetic anisotropy, continued from the converged state (10 atoms, 324 k-points, 2,592-point k-mesh for the non-self-consistent bands, spin-polarised): 8.8 min on 4 vCPUs (Intel Xeon).", "Together these used 39 vCPU-minutes."]}}